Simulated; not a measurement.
{"formula": "Zr2Ni", "space_group": "I4/mcm", "property": "relaxed structure and ground state", "method": {"name": "PBE", "program": "VASP 6.6.1", "in_general": "The crystal is relaxed with density functional theory in VASP, a plane-wave PAW code, using PBE, a GGA functional, with spin. DFT starts from a learned potential's guess (PET-MAD or PET-OMat) where that lies near the starting structure, and from the starting structure too where the guess goes far. A few collinear magnetic orders are tried wherever a moment survives, and the relaxation keeps the starting symmetry unless such an order lowers it. All this is at 0 K, for perfectly ordered crystals, without zero-point energy, spin–orbit coupling, a Hubbard U or long-range dispersion forces. VASP gives the energies, forces and stresses, and our own optimiser moves the atoms and the cell, with the stress corrected for the finite cutoff."}, "values": {"volume_Å3_per_atom": 18.45, "density_g_per_cm3": 7.23, "formation_energy_eV_per_atom": -0.339, "band_gap_eV": 0.0, "magnetic_order": "none"}, "structure": {"cell": {"a": 6.504, "c": 5.233}, "sites": [["Zr", "8h", 0.163, 0.663, 0], ["Ni", "4a", 0, 0, 0.25]], "relaxed_in": "PBE", "starting_structure": "a measured one from the Crystallography Open Database", "before_relaxation": {"space_group": "I4/mcm", "cell": {"a": 6.487, "c": 5.266}, "sites": [["Zr", "8h", 0.1641, 0.6641, 0], ["Ni", "4a", 0, 0, 0.25]]}}, "measured": ["Measured at an unlisted temperature: a = 6.487 Å and c = 5.266 Å (Zeitschrift für Physikalische Chemie (Frankfurt Am Main) 163, 219, 1989; COD 1539772). The relaxed volume is 0.1% smaller. In the measured cell, the relaxed fractional coordinates put every atom within 0.01 Å of its measured place."], "notes_on_the_results": {"notes": ["Relaxed Zr₂Ni: space group I4/mcm, 6 atoms in the primitive cell, 18.45 Å³ per atom, 7.23 g/cm³", "Neighbours: Zr has 4 Ni at 2.76 Å and 11 Zr at 3.00 to 3.44 Å. Ni has 2 Ni at 2.62 Å and 8 Zr at 2.76 Å.", "Formation energy: −0.339 eV per atom, from hcp Zr (space group P6_3/mmc) and ferromagnetic fcc Ni (space group Fm-3m).", "Magnetism: no moments. No lower state came from starting with parallel or opposed spins.", "Band gap (PBE): none, so it is a metal. The density of states at the Fermi level, averaged over about 0.1 eV, is 1.09 per eV per atom."]}, "run_times": {"this_calculation": ["VASP, PBE single point, 9 runs: from 20 s (6 atoms, 6×6×6 k-mesh, light settings) to 3.2 min (12 atoms, 108 k-points, spin-polarised, light settings) on 16 vCPUs (AMD EPYC), summing to 10 min.", "The learned potential PET-OMat, finite-difference Hessian to precondition DFT's relaxation (6 atoms): 9 s on 4 vCPUs (AMD EPYC).", "VASP, PBE relaxation (6 atoms, 192 k-points, 3 steps): 94 s on 16 vCPUs (AMD EPYC).", "VASP, PBE single point with band energies (6 atoms, 360 k-points, bands at 106 k-points): 92 s on 16 vCPUs (AMD EPYC).", "Together these used 3.6 vCPU-hours."]}}